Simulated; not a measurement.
{"formula": "Gd3Si2O6Cl5", "space_group": "C2/m", "property": "dielectric response", "method": {"name": "r²SCAN finite displacements for the vibrations and the Born charges, by forces and Berry phases, and HSE06 perturbation theory for the electronic permittivity, at 0 K, in its magnetic order", "program": "dft", "known_error": "In our tests of this method on magnetic insulators in which HSE06 gave a value, most of them with a U, the electronic permittivity was typically 5% from the measured one (12 crystals, whose mean errors reached 10%), and the static one typically 7% (15, many measured at room temperature, whose mean errors reached 21%)."}, "notes": ["Perturbation theory here doesn't take r²SCAN with spin, so the electronic permittivity is HSE06's, on the same structure.", "The indices and the reflectance, at normal incidence, hold well below the gap and above the vibrations, and the polarisability is by Clausius and Mossotti's relation. A single permittivity is a mean over directions, and the single index and the reflectance follow from the mean electronic permittivity. The principal indices are listed lowest first, and the birefringence is their spread.", "Tensors have x along a and y in the plane of a and b, and a Born tensor is that of the atom at its site's listed position, with a row for each direction of the field. An element's sites are numbered in the structure's order.", "The listed frequencies are harmonic, at Γ and transverse, with each degenerate set given once, and a negative one is imaginary. Stability away from Γ wasn't calculated.", "The remaining notes are on the crystal's structure and ground state.", "The gap in r²SCAN is typically 20 to 30% too narrow, by our tests.", "r²SCAN can choose the wrong magnetic order, or give one to a crystal that really has none."], "caution": "Some of these results are doubtful; see the notes after them.", "structure": {"cell": {"a": 10.616, "b": 10.496, "c": 11.79, "beta": 103.16}, "sites": [["Gd", "4e", 0.25, 0.25, 0], ["Gd", "8j", 0.1667, 0.2484, 0.669], ["Si", "8j", 0.0361, 0.1447, 0.1429], ["O", "4g", 0, 0.1434, 0], ["O", "4i", 0.0473, 0, 0.1905], ["O", "8j", 0.0865, 0.2173, 0.8281], ["O", "8j", 0.1738, 0.2163, 0.1719], ["Cl", "4i", 0.2268, 0, 0.6678], ["Cl", "4i", 0.3142, 0, 0.0034], ["Cl", "4i", 0.3799, 0, 0.3576], ["Cl", "8j", 0.1058, 0.2159, 0.4202]], "relaxed_in": "r²SCAN", "starting_structure": "a calculated one from the Materials Project"}, "values": {"static_permittivity": null, "electronic_permittivity": 2.97, "ionic_permittivity": null, "refractive_index": 1.72, "principal_refractive_indices": [1.701, 1.717, 1.751], "birefringence": 0.05, "reflectance_below_the_gap": 0.07, "electronic_polarisability_Å3_per_formula_unit": 30.3, "static_permittivity_tensor": null, "electronic_permittivity_tensor": [[2.89, 0, 0], [0, 3.07, 0], [0, 0, 2.95]], "born_charges_e": [{"site": "Gd1", "mean": 4.02, "tensor": [[3.43, 0.48, -0.01], [0.06, 4.12, -0.01], [-0.01, 0, 4.5]]}, {"site": "Gd2", "mean": 4.0, "tensor": [[3.74, 0.24, 0], [-0.14, 4.06, -0.1], [0.01, 0.02, 4.19]]}, {"site": "Si", "mean": 3.48, "tensor": [[3.77, -0.01, 0], [0.02, 3.33, -0.1], [0, 0.27, 3.35]]}, {"site": "O1", "mean": -2.06, "tensor": [[-1.84, 0, 0], [0, -1.19, 0], [0, 0, -3.14]]}, {"site": "O2", "mean": -1.81, "tensor": [[-1.23, 0, 0], [0, -2.99, 0], [0, 0, -1.22]]}, {"site": "O3", "mean": -2.14, "tensor": [[-2.46, -0.6, 0.27], [-0.5, -1.33, 0.11], [0.26, 0.16, -2.62]]}, {"site": "O4", "mean": -2.14, "tensor": [[-2.45, -0.61, -0.26], [-0.52, -1.36, -0.14], [-0.25, -0.18, -2.63]]}, {"site": "Cl1", "mean": -1.32, "tensor": [[-0.61, 0, 0.01], [0, -2.78, 0], [0.02, 0, -0.58]]}, {"site": "Cl2", "mean": -1.28, "tensor": [[-0.67, 0, -0.01], [0, -2.62, 0], [0, 0, -0.55]]}, {"site": "Cl3", "mean": -1.33, "tensor": [[-0.6, 0, -0.03], [0, -2.83, 0], [-0.04, 0, -0.57]]}, {"site": "Cl4", "mean": -1.31, "tensor": [[-1.85, -0.02, 0], [0.02, -0.56, -0.03], [0, -0.07, -1.51]]}], "infrared_active_frequencies_cm-1": [-97, 43, 46, 61, 65, 71, 78, 84, 88, 92, 93, 110, 111, 123, 138, 142, 154, 156, 158, 169, 171, 190, 193, 213, 215, 220, 228, 231, 239, 240, 274, 278, 372, 380, 404, 406, 470, 471, 497, 526, 617, 716, 904, 949, 963, 1009, 1112, 1120], "permittivity_that_each_adds": null, "other_optical_frequencies_cm-1": [44, 54, 59, 60, 74, 75, 77, 90, 92, 107, 119, 119, 131, 147, 152, 163, 175, 179, 186, 210, 217, 231, 236, 238, 243, 254, 255, 286, 287, 396, 404, 411, 425, 479, 481, 512, 550, 592, 799, 866, 965, 1000, 1025, 1061, 1112], "highest_polar_longitudinal_frequency_cm-1": 1139}, "ground_state": {"method": "r²SCAN", "program": "dft", "energy_above_hull_meV_per_atom": 2, "magnetic_order": "antiferromagnetic", "kind_of_order_is_decided_in_this_method": false}, "notes_on_the_results": {"notes": ["The static permittivity is too unsure to count as a result. A vibration at Γ is imaginary, at 97i cm⁻¹, so in r²SCAN the crystal would distort, unless zero-point motion or heat holds it. The ions' response holds only at a minimum. Moving the atoms along the vibration at 97i cm⁻¹ would lower the space group to Cm. From the electrons and the real vibrations alone, the static permittivity would be 8.54 along b, and from 7.91 to 9.96 in the plane of a and c, with a mean of 8.80. That leaves out a polar vibration that came out imaginary or at zero, so a real crystal's value may be far higher for a field along that vibration's dipole.", "The lowest optical vibration's kinetic energy is 51% Gd and 46% O, and the highest one's 84% O and 15% Si.", "By site, the lowest vibration's kinetic energy is 47% Gd1 and 34% O1.", "The structure's symmetry forbids piezoelectricity.", "For comparison, the crystal was relaxed again and calculated wholly in PBEsol. Its volume there is 1.6% smaller. Its gap on the k-mesh is then 2.83 eV. That gives a mean electronic permittivity of 3.40 and no firm static one, with the lowest vibration at 108i cm⁻¹. That relaxation, and any run in PBEsol with phonons or Berry phases, count in this record's times, but not in its values.", "The remaining notes are on the crystal's structure and ground state.", "The magnetic order is undecided, since the lowest states are too close to rank with confidence."]}, "run_times": {"this_property": ["r²SCAN finite-difference Γ-point phonons with their ground state (32 atoms, 18 k-points, spin-polarised): 33 min on 16 vCPUs (AMD EPYC).", "r²SCAN single point with Berry-phase polarisation, 53 runs (32 atoms, 18 k-points, spin-polarised): 19 to 40 s each on 16 vCPUs (AMD EPYC), summing to 29 min.", "HSE06 single point (32 atoms, 9 k-points, spin-polarised): 60 s on 16 vCPUs (AMD EPYC).", "HSE06 DFPT permittivity and Born charges with their ground state (32 atoms, 9 k-points, further k-points of its own for the field's response, spin-polarised): 21 min on 32 vCPUs (AMD EPYC).", "PBEsol single point, 2 runs (32 atoms, spin-polarised): 15 s (18 k-points) and 48 s (72 k-points) on 16 vCPUs (AMD EPYC).", "PBEsol relaxation (32 atoms, 18 k-points, spin-polarised, 6 steps): 27 s on 16 vCPUs (AMD EPYC).", "PBEsol single point with band energies, 2 runs (32 atoms, 72 k-points, spin-polarised): 52 s (bands at 21 k-points) and 74 s (bands at 84 k-points) on 16 vCPUs (AMD EPYC).", "PBEsol DFPT Γ-point phonons, permittivity and Born charges with their ground state (32 atoms, 30 k-points, further k-points of its own for the field's response, spin-polarised): 12 min on 16 vCPUs (AMD EPYC).", "Together these used 32 vCPU-hours."]}}